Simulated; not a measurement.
{"formula": "Rb2S2", "space_group": "P-62m", "property": "Bader charges", "method": {"name": "r²SCAN+rVV10, with Bader's analysis of the density", "program": "our DFT code", "known_error": "In our tests on over 100 crystals, our DFT code's and VASP's mean charges of an element differed by 0.01 e in the median, and by about 0.3 e at most, in perchlorates, where our DFT code's match a calculation with all the electrons."}, "notes": ["A Bader charge is not an oxidation state: in a salt it's usually smaller, and in an alloy it also counts how the atoms share the space.", "Our own script averages the atoms' charges, and gives any maximum of the density on a bond between two like atoms of a non-metal or metalloid to those atoms.", "The remaining notes are on the crystal's structure and ground state.", "The gap in r²SCAN+rVV10 is typically 20 to 30% too narrow, by our tests."], "values": {"mean_charges_e": {"Rb": 0.8, "S": -0.8}, "mean_basin_volumes_Å3": {"Rb": 29.5, "S": 35.6}}, "structure": {"cell": {"a": 8.855, "c": 5.981}, "sites": [["Rb", "3f", 0.3054, 0, 0], ["Rb", "3g", 0.6408, 0, 0.5], ["S", "2e", 0, 0, 0.3228], ["S", "4h", "1/3", "2/3", 0.1786]], "relaxed_in": "r²SCAN+rVV10", "starting_structure": "a calculated one from the Materials Project"}, "ground_state": {"method": "r²SCAN+rVV10", "program": "our DFT code", "energy_above_hull_meV_per_atom": 0, "magnetic_order": "none"}, "notes_on_the_results": {"notes": ["The basins leave out 4% of the cell, where the density is under 0.001 electrons per bohr³."]}, "run_times": {"this_property": ["Our DFT code, r²SCAN+rVV10 single point with Bader charges (12 atoms, 175 k-points): 15 s on 4 vCPUs (AMD EPYC)."]}}